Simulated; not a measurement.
{"formula": "AgPdSe4", "space_group": "P2/c", "property": "Bader charges", "method": {"name": "r²SCAN, with Bader's analysis of the density", "program": "our DFT code", "known_error": "In our tests on over 100 crystals, our DFT code's and VASP's mean charges of an element differed by 0.01 e in the median, and by about 0.3 e at most, in perchlorates, where our DFT code's match a calculation with all the electrons."}, "notes": ["Sites are numbered by element in the order of the structure's list, and are given only where an element's atoms differ by 0.05 e or more.", "A Bader charge is not an oxidation state: in a salt it's usually smaller, and in an alloy it also counts how the atoms share the space.", "Our own script averages the atoms' charges, and gives any maximum of the density on a bond between two like atoms of a non-metal or metalloid to those atoms.", "Electrons between the atoms, as in an electride, count as an atom's unless the density has a maximum there."], "values": {"mean_charges_e": {"Ag": 0.38, "Pd": 0.22, "Se": -0.15}, "charges_of_unlike_sites_e": {"Se1": -0.17, "Se2": -0.12}, "mean_basin_volumes_Å3": {"Ag": 19.5, "Pd": 18.5, "Se": 24.3}}, "structure": {"cell": {"a": 8.266, "b": 4.142, "c": 9.212, "beta": 120.95}, "sites": [["Ag", "2e", 0, 0.0462, 0.25], ["Pd", "2b", 0.5, 0.5, 0], ["Se", "4g", 0.2192, 0.4235, 0.7185], ["Se", "4g", 0.305, 0.1147, 0.5471]], "relaxed_in": "r²SCAN", "starting_structure": "a calculated one from the Alexandria database"}, "ground_state": {"method": "r²SCAN", "program": "our DFT code", "energy_above_hull_meV_per_atom": 55, "magnetic_order": "none"}, "run_times": {"this_property": ["Our DFT code, r²SCAN single point with Bader charges (12 atoms, 336 k-points): 18 s on 16 vCPUs (AMD EPYC)."]}}